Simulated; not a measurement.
{"formula": "BiInSe3", "space_group": "R3m", "property": "large polarons", "method": {"name": "r²SCAN+rVV10, by Fröhlich's model and Feynman's solution of it, from the band masses, the Born charges and the vibrations at Γ, with the response to a field in r²SCAN", "program": "dft", "known_error": "In our tests on six simple semiconductors and halides, the electrons' coupling lay within 20% of the value that follows from measurements in five (listed by Devreese, arXiv:cond-mat/0004497) and was half of it in CuCl (whose measured phonon we took from memory), and holes, edges of d or f bands and compounds of Pb, Bi or Po weren't tested."}, "notes": ["Spin–orbit coupling is left out. Where an edge is made of the levels of Bi or In or Se, other than s levels, it can change that carrier's mass severalfold, and the other values change with the mass.", "Masses are in electron masses, at the polar phonons' energy from each band edge, and α is the Fröhlich coupling. The model leaves out short-range forces, which can trap a carrier whatever its α.", "Here k is in the reciprocal vectors of the cell that is given.", "The remaining notes are on the crystal's structure and ground state.", "The ground state's two gaps alone don't show whether spin–orbit coupling has inverted the bands.", "Without spin–orbit coupling, the gap in r²SCAN+rVV10 of a compound of Pb, Bi or Po can be far wider than the real one, as it is in PbTe and Bi₂Te₃.", "With spin–orbit coupling a gap in r²SCAN+rVV10 is usually too narrow, unless the bands are inverted, so it needn't be nearer the real one than the gap without."], "caution": "Some of these results are doubtful; see the notes after them.", "values": {"electron_frohlich_coupling": null, "electron_polaron_binding_meV": null, "electron_polaron_mass_m_e": null, "hole_frohlich_coupling": 1.28, "hole_polaron_binding_meV": 25, "hole_polaron_mass_m_e": 0.73, "mean_longitudinal_polar_phonon_meV": 19}, "structure": {"cell": {"a": 4.046, "c": 28.747}, "sites": [["Bi", "3a", 0, 0, 0], ["In", "3a", 0, 0, 0.2021], ["Se", "3a", 0, 0, 0.3886], ["Se", "3a", 0, 0, 0.5968], ["Se", "3a", 0, 0, 0.8233]], "relaxed_in": "r²SCAN+rVV10", "starting_structure": "a calculated one from the Materials Project"}, "ground_state": {"method": "r²SCAN+rVV10", "program": "dft", "energy_above_hull_meV_per_atom": 4, "magnetic_order": "none"}, "notes_on_the_results": {"notes": ["ε∞ is 12.03 and ε₀ is 38.7, and 1/ε∞ − 1/ε₀, as a mean over directions, is 0.0542. The longitudinal polar modes that screen most lie between 13 and 25 meV.", "Electrons, at the zone-boundary point k = (0, 0, 1.5): the conductivity mass is 0.19, and α uses ⟨√m⟩² = 0.19. Summed over the polar modes, α is 0.63, and with a mean phonon of 19 meV the length √(ħ/2mω) is 32.6 Å. The polaron is bound by 12.1 meV, and its mass is 0.21. None of these numbers for the electrons counts as a value, since in r²SCAN+rVV10 another valley at a point near k = (0, 0.45, 0.55), or a flat stretch of the band, lies within 0.05 eV of their edge, and the model leaves that out.", "Holes, at a point near k = (0, 0.06, 1.44): the conductivity mass is 0.53, and α uses ⟨√m⟩² = 0.75. Summed over the polar modes, α is 1.28, and with a mean phonon of 19 meV the length √(ħ/2mω) is 16.2 Å. The polaron is bound by 25.2 meV, and its mass is 0.73. With the band's anisotropy, the coupling adds to the polaron's mass, to first order, as α = 1.70 would in a round band. By direction and band, the masses run from about 0.29 to 2.8 or more, so one mass stands for them only roughly.", "Each band within 0.12 eV of an edge is calculated out to 0.4 Å⁻¹ from it, and interpolated smoothly between the calculated directions. The conductivity mass is from the carriers' mean squared speed in those bands, by Boltzmann's weights. Their kT is set to two fifths of the phonons' energy, so that a parabolic band's current would be carried at that energy.", "For the coupling and the range of masses, a band is taken as a parabola in each direction, which understates α and the polaron's mass where it flattens further out. Where it doesn't reach the phonons' energy, the parabola is fitted where it comes nearest to that, and is rough. In the coupling, a split-off band counts by its Boltzmann factor at 300 K, or is left out if it's over 0.04 eV away and flat in some direction. A polaron's mass is the conductivity mass times the factor that Feynman's whole solution gives for the ellipsoid that best fits its band.", "With so narrow a calculated gap, ε∞ and a light band's mass can be far off, and the polarons' values with them.", "Spin–orbit coupling may invert the bands, and these values, which leave it out, could then be far off."]}, "run_times": {"this_property": ["r²SCAN+rVV10 finite-difference Γ-point phonons with their ground state (5 atoms, 200 k-points): 66 s on 16 vCPUs (AMD EPYC).", "r²SCAN DFPT permittivity and Born charges with their ground state (5 atoms, 200 k-points, 480-point k-mesh for the field's response in a reduced basis): 4.2 min on 16 vCPUs (Intel Xeon).", "r²SCAN+rVV10 single point with band energies, 7 runs (5 atoms, 100 k-points): from 8 s (bands at 11 k-points) to 46 s (bands at 197 k-points) on 4 vCPUs, summing to 2.7 min.", "Together these used 96 vCPU-minutes."]}}